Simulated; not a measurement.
{"formula": "K2Cd3Br8", "space_group": "C2/m", "property": "orbital make-up of the electronic states", "method": {"name": "r²SCAN+rVV10, with Löwdin's projections of the states", "program": "our DFT code", "known_error": "In our tests on 61 crystals, our DFT code and VASP agreed within 0.05 eV on a centre and 1 point on a share nine times in ten, but another choice of orbitals often changes a share by 10 to 60% of itself, and typically moves a centre by 0.1 eV, or by 0.3 for an early metal's d and 0.7 for a metal's p."}, "notes": ["Our DFT code projects the states on free atoms' orbitals, made orthogonal by Löwdin's method, and our own script averages over energy, so counts and shares are approximate.", "A shell's centre is the mean energy of the middle 80% of its filled states, over all its element's atoms, and its marks are the means around their 10% and 90% points. Its count includes its share of the bonds, so a formally empty shell has one too.", "In our tests against measurement (in arXiv:1505.05245 and arXiv:2007.11150), r²SCAN put the d states of Zn and Cd 1.6 to 3.2 eV too high.", "Energies are from the valence-band top, and states are counted down to −17 eV. A shell may have gaps between its marks, so its centre is a mean and needn't be a level. Weight in a distant band can pull a mark far out, and the centre too.", "The shares of the highest filled and the lowest empty state are means over any states that are degenerate with them. Those within 0.3 eV can differ, since a flatter band nearby can outweigh that state.", "These states are calculated without spin–orbit coupling, which would split Br 4p.", "The remaining notes are on the crystal's structure and ground state.", "The gap of a halide in r²SCAN+rVV10 is typically 25 to 35% too narrow, by our tests."], "caution": "Some of these results are doubtful; see the notes after them.", "structure": {"cell": {"a": 15.673, "b": 8.107, "c": 7.072, "beta": 107.77}, "sites": [["K", "4i", 0.2611, 0, 0.833], ["Cd", "2a", 0, 0, 0], ["Cd", "4h", 0, 0.2597, 0.5], ["Br", "4i", 0.104, 0, 0.4042], ["Br", "4i", 0.3864, 0, 0.5503], ["Br", "8j", 0.1019, 0.2377, 0.8957]], "relaxed_in": "r²SCAN+rVV10", "starting_structure": "a calculated one from the Alexandria database"}, "values": {"filled_shells": {"K 3p": {"electrons_per_atom": 6.0, "centre_eV": -11.82, "lower_mark_eV": -11.9, "upper_mark_eV": -11.7}, "Cd 4d": {"electrons_per_atom": 10.0, "centre_eV": -6.89, "lower_mark_eV": -7.1, "upper_mark_eV": -6.8}, "Br 4p": {"electrons_per_atom": 5.7, "centre_eV": -1.15, "lower_mark_eV": -2.9, "upper_mark_eV": -0.2}}, "shares_within_0.3_eV_of_the_valence_band_top_percent": {"Br 4p": 97, "Cd 4d": 3, "the rest": 1}, "shares_within_0.3_eV_of_the_conduction_band_bottom_percent": {"Br 4p": 15, "the rest": 85}, "shares_of_the_highest_filled_state_percent": {"Br 4p": 97, "Cd 4d": 2}, "shares_of_the_lowest_empty_state_percent": {"Br 4p": 12, "the rest": 88}}, "ground_state": {"method": "r²SCAN+rVV10", "program": "our DFT code", "energy_above_hull_meV_per_atom": 34, "magnetic_order": "none"}, "notes_on_the_results": {"notes": ["The highest energy at which K 3p holds most of the states is −11.71 eV, and the next band begins 4.60 eV above that.", "The rest of the states lies in shells that aren't named, such as most elements' outer s, or in no orbital, as between the atoms. At the conduction-band bottom it is so large that the named shells are a poor description. Most metals' empty p shells aren't projected on, so their neighbours' counts and shares take in part of that weight."]}, "run_times": {"this_property": ["Our DFT code, r²SCAN+rVV10 single point with density of states (13 atoms, 4×4×4 k-mesh, 576-point k-mesh for the density of states): 59 s on 16 vCPUs (Intel Xeon)."]}}